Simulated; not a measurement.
{"formula": "Ti5Rh4Ga", "space_group": "P4/mmm", "property": "electric field gradients and quadrupole couplings", "method": {"name": "r²SCAN", "program": "dft", "known_error": "In our tests on 74 crystals, none a known magnet or with a U, 83 quadrupole couplings lay typically 10% from the measured ones, but small ones can be far off, and in four salts with nearly degenerate d orbitals Fe's Mössbauer splittings were mostly 1.6 to 3 times too large."}, "notes": ["The gradients are for atoms at rest. Vzz is the tensor's principal value of largest size. A coupling is the size of eQVzz/h, for the isotope's tabulated quadrupole moment Q (Stone, IAEA, INDC(NDS)-0833, 2021). A site's number counts its element's sites in the structure's order.", "The gradients are those of the magnetic state, whose order, uneven filling of the orbitals or slight distortion can give a site a gradient or an asymmetry that the structure's symmetry forbids. Where it makes a site's atoms differ, the largest is given. An NQR line leaves out the hyperfine field of that order, which would split it."], "caution": "Some of these results are doubtful; see the notes after them.", "structure": {"cell": {"a": 3.198, "c": 14.589}, "sites": [["Ti", "1a", 0, 0, 0], ["Ti", "2g", 0, 0, 0.1986], ["Ti", "2g", 0, 0, 0.3963], ["Rh", "2h", 0.5, 0.5, 0.0998], ["Rh", "2h", 0.5, 0.5, 0.3002], ["Ga", "1d", 0.5, 0.5, 0.5]], "relaxed_in": "r²SCAN", "starting_structure": "a calculated one from the Alexandria database"}, "values": {"sites": {"Ti1": {"Vzz_1e21_V_per_m2": 0.45, "asymmetry": 0.0, "isotope": "49Ti", "quadrupole_coupling_size_MHz": 2.71, "highest_NQR_line_MHz": 0.581}, "Ti2": {"Vzz_1e21_V_per_m2": null}, "Ti3": {"Vzz_1e21_V_per_m2": -1.59, "asymmetry": 0.0, "isotope": "49Ti", "quadrupole_coupling_size_MHz": 9.49, "highest_NQR_line_MHz": 2.03}, "Rh1": {"Vzz_1e21_V_per_m2": -5.14, "asymmetry": 0.0}, "Rh2": {"Vzz_1e21_V_per_m2": -5.37, "asymmetry": 0.0}, "Ga": {"Vzz_1e21_V_per_m2": -2.02, "asymmetry": 0.0, "Vzz_axis": "along c (towards a neighbouring Rh)", "isotope": "69Ga", "quadrupole_coupling_size_MHz": 8.36, "highest_NQR_line_MHz": 4.18}}}, "ground_state": {"method": "r²SCAN", "program": "dft", "energy_above_hull_meV_per_atom": 81, "magnetic_order": "ferromagnetic", "kind_of_order_is_decided_in_this_method": false}, "notes_on_the_results": {"notes": ["In 10²¹ V/m², Vzz comes out as −0.04 (asymmetry 0.00) at Ti2. That isn't given as a value, since it changes much with the k-points.", "By Löwdin's projections, Ga's p orbital along the axis of Vzz holds 0.98 electrons, and the two across it 0.84 each on average. These counts move charge from anions to cations, so they compare only between sites with like neighbours, and to about 0.03 electron. In our tests an imbalance of under 0.2 electron followed the gradient poorly.", "At Ti1, Ti3, Rh1 and Rh2, a coarser mesh of k-points may change the gradient by up to a quarter, or by 0.04 × 10²¹ V/m² where it is small.", "The remaining notes are on the crystal's structure and ground state.", "The magnetic order is undecided, since the lowest states are too close to rank with confidence. DFT often gives a metal weak moments that the real one lacks, so this one's may not be real."]}, "run_times": {"this_property": ["r²SCAN single point with electric field gradients, 2 runs (10 atoms, spin-polarised): 43 s (1,176 k-points) and 79 s (2,592 k-points) on 16 vCPUs (AMD EPYC).", "r²SCAN single point (10 atoms, 576 k-points, spin-polarised): 1.8 min on 4 vCPUs (AMD EPYC).", "Together these used 40 vCPU-minutes."]}}